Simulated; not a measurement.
{"formula": "CsYTe3O8", "space_group": "R-3", "property": "band gap under pressure", "method": {"name": "r²SCAN, from cells of slightly less and more volume with the shape and atoms relaxed, at 0 K", "program": "dft", "known_error": "In our tests of r²SCAN on nine mostly stiff crystals without moments, the gap's dE/d ln V was on average 1.0 eV from the measured one and its dE/dP 7 meV per GPa, though a soft crystal's error per GPa can be many times that."}, "notes": ["The slopes leave out spin–orbit coupling, which can change them.", "The remaining notes are on the crystal's structure and ground state.", "The gap in r²SCAN is typically 20 to 30% too narrow, by our tests."], "caution": "Some of these results are doubtful; see the notes after them.", "structure": {"cell": {"a": 7.341, "c": 29.149}, "sites": [["Cs", "6c", 0, 0, 0.1422], ["Y", "3a", 0, 0, 0], ["Y", "3b", 0, 0, 0.5], ["Te", "18f", 0.0011, 0.4972, 0.9402], ["O", "6c", 0, 0, 0.261], ["O", "6c", 0, 0, 0.383], ["O", "18f", 0.0062, 0.2486, 0.9515], ["O", "18f", 0.0413, 0.5244, 0.1227]], "relaxed_in": "r²SCAN", "starting_structure": "a measured one from the Crystallography Open Database"}, "values": {"gap_slope_with_pressure_meV_per_GPa": -12.5, "gap_slope_with_log_volume_eV": 0.6, "least_direct_gap_slope_with_log_volume_eV": 0.69, "hydrostatic_bulk_modulus_GPa": 48.0}, "ground_state": {"method": "r²SCAN", "program": "dft", "energy_above_hull_meV_per_atom": 0, "band_gap_eV": 3.85, "band_gap_with_spin_orbit_eV": 3.81, "magnetic_order": "none"}, "notes_on_the_results": {"notes": ["With 2% less and more volume (steps of 0.02 in ln V), and the shape and atoms relaxed, the pressure changes by +0.99 and −0.93 GPa, which is a bulk modulus of 48.0 GPa. Each 1% of volume changes a by 0.29% and c by 0.41%.", "The r²SCAN gap changes by −9 meV when squeezed and by +15 meV when stretched, so dE/d ln V is 0.60 eV and dE/dP is −12.5 meV per GPa. The two sides differ, so that slope is rough.", "The least direct gap changes by −11 meV when squeezed and by +16 meV when stretched, so its dE/d ln V is 0.69 eV and its dE/dP is −14.3 meV per GPa.", "Its elastic constants didn't settle whether the structure is mechanically stable, and these results are for it with its symmetry kept.", "A slope of under 1 eV in the volume is within the method's error, so even its sign is unsure."]}, "run_times": {"this_property": ["r²SCAN relaxation in a fixed cell, 5 runs (26 atoms, 81 k-points): from 14 s (4 steps) to 27 s (7 steps) on 16 vCPUs (AMD EPYC), summing to 1.8 min.", "r²SCAN single point with band energies, 3 runs (26 atoms, 25 k-points, bands at 38 k-points): 11 to 14 s each on 16 vCPUs (AMD EPYC), summing to 37 s.", "Together these used 38 vCPU-minutes."]}}